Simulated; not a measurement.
{"formula": "Cs3OsO5", "space_group": "Cmcm", "property": "band gap", "method": {"name": "HSE06, without phonons or spin–orbit coupling", "program": "dft", "known_error": "In our one test on a magnet of a 4d or 5d metal HSE06's gap was about 2 eV wider than the measured one, and in 44 magnetic insulators of 3d metals it missed by 0.7 eV on average."}, "notes": ["Spin–orbit coupling, which is left out, may change this gap.", "An atomic sphere holds only a third to three quarters of a 4d or 5d ion's spin.", "Coordinates of k are in the reciprocal axes of the conventional cell.", "The remaining notes are on the crystal's structure and ground state.", "The magnetic orders were compared without spin–orbit coupling, which is strong on Os, and can change which is lowest.", "r²SCAN can choose the wrong magnetic order, or give one to a crystal that really has none."], "caution": "Some of these results are doubtful; see the notes after them.", "structure": {"cell": {"a": 9.757, "b": 8.721, "c": 9.121}, "sites": [["Cs", "4c", 0, 0.2014, 0.25], ["Cs", "8e", 0.2723, 0, 0], ["Os", "4c", 0, 0.7475, 0.25], ["O", "4c", 0, 0.5392, 0.25], ["O", "8f", 0, 0.1608, 0.5758], ["O", "8g", 0.1924, 0.7452, 0.25]], "relaxed_in": "r²SCAN", "starting_structure": "a guess, made by putting other elements into another crystal's structure, and relaxing or resizing it with learned potentials"}, "values": {"band_gap_eV": 1.47, "gap_type": "direct", "valence_top_at": "zone-boundary point k = (1, 0, 0)", "conduction_bottom_at": "zone-boundary point k = (1, 0, 0)", "least_direct_gap_eV": 1.47, "band_gap_with_spin_orbit_eV": null, "sizes_of_the_largest_moments_within_atomic_spheres_μB": {"Os": 0.36, "O": 0.13}}, "ground_state": {"method": "r²SCAN", "program": "dft", "energy_above_hull_meV_per_atom": 0, "band_gap_eV": 0.26, "band_gap_with_spin_orbit_eV": 0.3, "magnetic_order": "antiferromagnetic"}, "notes_on_the_results": {"notes": ["The valence bands are as high at the zone-boundary point k = (1, 0, 0.5), to within 0.01 eV.", "HSE06 can hold up moments and open a false gap in a compound of a 4d or 5d metal that is really a metal, as many ruthenates and molybdates are.", "HSE06 with spin–orbit coupling isn't set up here for magnets. The change that the coupling makes in r²SCAN would leave a gap of 1.51 eV, but what it does to this partly filled shell there needn't hold in HSE06."]}, "run_times": {"this_property": ["HSE06 single point (18 atoms, 32 k-points, spin-polarised): 91 s on 16 vCPUs (Intel Xeon).", "HSE06 single point with band energies (18 atoms, 32 k-points, bands at 4 k-points, spin-polarised): 2.2 min on 16 vCPUs (Intel Xeon).", "Together these used 59 vCPU-minutes."]}}